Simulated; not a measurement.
{"formula": "Zr3Mn2Ga6", "space_group": "Pmmn", "property": "relaxed structure and formation energy", "method": {"name": "r²SCAN", "program": "dft", "known_error": "On magnetic metals in our tests, it missed measured formation enthalpies by 0.08 eV per atom and volumes by 2% on average. Its competing phases and elements may have used one too. Put on one zero, their energies agreed within 0.13 meV per atom in nine of ten, but about one magnetic run in fifty ended in another state."}, "notes": ["A learned potential took the relaxation's first steps, and DFT finished it. No distortion of lower symmetry was looked for, except any that an order of spins or orbitals brings, so the crystal may be unstable against one.", "The hull is built from a list of measured and predicted phases of these elements, in the same method. Most of those were relaxed by a learned potential and then loosely by DFT, which in a few left the potential's cell as it was.", "In our tests the cohesive energies of 22 transition metals missed by 0.4 eV per atom on average, and a compound carries its elements' errors in proportion.", "The states at the Fermi level are averaged over about 0.1 eV.", "A label such as Zr1 counts that element's sites, in the structure's order.", "The formation energy is relative to ω-Zr (lower in r²SCAN than its usual form), antiferromagnetic δ-Mn (lower in r²SCAN than its usual form) and α-Ga.", "Our list of phases has no other structure of this formula, so none was compared.", "r²SCAN can give a metal moments that are too large, or that the real one lacks, and can choose the wrong order."], "caution": "Some of these results are doubtful; see the notes after them.", "structure": {"origin_choice": 2, "cell": {"a": 5.476, "b": 8.778, "c": 7.775}, "sites": [["Zr", "2a", 0.25, 0.25, 0.2319], ["Zr", "4e", 0.25, 0.5299, 0.6432], ["Mn", "4c", 0, 0, 0], ["Ga", "2a", 0.25, 0.25, 0.8698], ["Ga", "2b", 0.25, 0.75, 0.9215], ["Ga", "4e", 0.25, 0.5617, 0.2691], ["Ga", "4f", 0.0083, 0.25, 0.5498]], "relaxed_in": "r²SCAN", "before_relaxation": {"source": "a calculated one from the Materials Project", "space_group": "Pmmn", "origin_choice": 2, "cell": {"a": 5.403, "b": 8.755, "c": 7.718}, "sites": [["Zr", "2a", 0.25, 0.25, 0.2199], ["Zr", "4e", 0.25, 0.5307, 0.6529], ["Mn", "4c", 0, 0, 0], ["Ga", "2a", 0.25, 0.25, 0.8675], ["Ga", "2b", 0.25, 0.75, 0.9361], ["Ga", "4e", 0.25, 0.5631, 0.2639], ["Ga", "4f", 0.0103, 0.25, 0.5435]]}}, "values": {"formation_energy_eV_per_atom": -0.545, "energy_above_hull_meV_per_atom": 0, "cohesive_energy_eV_per_atom": 4.23, "band_gap_eV": 0.0, "states_at_fermi_level_per_eV_per_atom": 0.57, "unenhanced_sommerfeld_coefficient_mJ_per_K2_per_mol_of_atoms": 1.35, "density_g_per_cm3": 7.13, "volume_Å3_per_atom": 16.99, "magnetic_order": "antiferromagnetic", "kind_of_order_is_decided_in_this_method": true, "net_moment_μB_per_formula_unit": 0.0, "dimensions_of_bonding": 3, "is_polar": false, "nearest_neighbours_Å": {"Mn–Ga": 2.56, "Ga–Ga": 2.59, "Zr–Ga": 2.75}, "neighbours": {"Zr1": "7 Ga at 2.75 to 2.99 Å, 4 Mn at 3.15 Å and 4 Zr at 3.49 Å", "Zr2": "9 Ga at 2.83 to 3.02 Å, 2 Mn at 3.10 Å and 4 Zr (2 at 3.49 and 2 at 3.57 Å)", "Mn": "6 Ga (2 at 2.56, 2 at 2.66 and 2 at 2.78 Å), 2 Mn at 2.74 Å and 4 Zr (2 at 3.10 and 2 at 3.15 Å) [distorted icosahedron]", "Ga1": "4 Mn at 2.78 Å, 3 Zr (1 at 2.81 and 2 at 3.02 Å) and 4 Ga (2 at 2.82 and 2 at 3.18 Å)", "Ga2": "4 Mn at 2.66 Å, 4 Zr (2 at 2.90 and 2 at 2.99 Å) and 4 Ga (2 at 3.17 and 2 at 3.18 Å) [distorted icosahedron]", "Ga3": "2 Mn at 2.56 Å, 3 Ga (2 at 2.59 and 1 at 3.17 Å) and 4 Zr (1 at 2.75, 1 at 2.92 and 2 at 2.93 Å)", "Ga4": "5 Ga at 2.59 to 2.83 Å and 5 Zr (1 at 2.80, 2 at 2.83 and 2 at 2.88 Å)"}, "lowest_mixture_of_other_formulas": [{"formula": "Zr3Ga5", "space_group": "Cmcm", "share_of_atoms": 0.485, "formation_energy_eV_per_atom": -0.673, "structure_is_from": "the Materials Project"}, {"formula": "ZrGa2", "space_group": "Imma", "share_of_atoms": 0.273, "formation_energy_eV_per_atom": -0.642, "structure_is_from": "our own calculations"}, {"formula": "Mn3Ga", "space_group": "I4/mmm", "share_of_atoms": 0.242, "formation_energy_eV_per_atom": -0.172, "structure_is_from": "the Materials Project"}], "energy_above_that_mixture_meV_per_atom": -2}, "notes_on_the_results": {"notes": ["The ZrGa₂ in the mixture lies 26 meV per atom below a measured form, which is in space group Cmmm (COD 1522709).", "The relaxed crystal is itself among the listed phases, one from the Materials Project, and the Materials Project or the COD lists a sample in its space group.", "A non-collinear magnetic order, of which none was calculated, is likely to be lower.", "In its magnetic order, a distortion shifts atoms by up to 0.04 Å, which is averaged out in the structure that is given."]}, "run_times": {"relaxation_and_ground_state": ["The learned potential PET-OMat, first guess at the structure, which DFT may not use (22 atoms): 11 s on 4 vCPUs (AMD EPYC).", "r²SCAN single point (22 atoms, 24 k-points, spin-polarised): 27 s on 4 vCPUs (AMD EPYC).", "r²SCAN single point, 32 runs (spin-polarised): from 15 s (22 atoms, 150 k-points, light settings) to 3.2 min (44 atoms, 144 k-points) on 16 vCPUs (AMD EPYC), summing to 30 min.", "r²SCAN relaxation, 6 runs (spin-polarised): from 46 s (22 atoms, 120 k-points, 8 steps) to 3.1 min (44 atoms, 72 k-points, 6 steps) on 16 vCPUs (AMD EPYC), summing to 11 min.", "r²SCAN single point with band energies (44 atoms, 144 k-points, bands at 90 k-points, spin-polarised): 6.7 min on 16 vCPUs (AMD EPYC).", "Together these used 13 vCPU-hours."]}}